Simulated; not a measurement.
{"formula": "NiRh2O4", "space_group": "I4_1/amd", "property": "phonon spectrum", "method": {"name": "harmonic phonons by finite displacements in r²SCAN+U", "program": "Our DFT code for the forces and phonopy 4.13 for the interpolation, with our own scripts for the force constants and sums", "known_error": "In our tests of r²SCAN, 11 of 136 crystals with a measured structure had an imaginary mode, and in 7 crystals whose lowest mode was at 20i to 73i cm⁻¹, VASP's lay within 9 cm⁻¹ of it."}, "notes": ["The force constants are from frozen waves at 6 distinct wavevectors, on a superlattice that is at least 11 Å across.", "Its magnetic state has less symmetry than its space group, as has any distortion that comes with it, which can split modes, and where it makes two kinds of one named point, the softer is listed.", "The LO–TO splitting is from Born charges and ε∞ found by perturbation theory in our DFT code with PBEsol+U, on the crystal as relaxed in PBEsol+U, with a U of 6.2 eV on Ni, so the longitudinal modes and the highest frequency are less sure than the rest.", "The zone's boundary is listed only where a wave doubles the cell.", "The dispersion's lines are in the reciprocal axes of the conventional cell, and run from Γ up to the wave that doubles the primitive cell. A point with * is interpolated, which is least sure for the lowest branches, and can make a real mode imaginary. At ζ = 0 the longitudinal modes have their shift for that direction. The moments make some equivalent directions unlike. Each line is only one of those, and its indices don't say which.", "A negative frequency is an imaginary one.", "Wavevectors q are in the reciprocal axes of the conventional cell.", "The remaining notes are on the crystal's structure and ground state.", "In our tests on oxides of divalent Mn or Ni, the gap in r²SCAN with a U was mostly too narrow, by up to 1.8 eV.", "r²SCAN+U can choose the wrong magnetic order, or give one to a crystal that really has none."], "caution": "Some of these results are doubtful; see the notes after them.", "structure": {"origin_choice": 2, "cell": {"a": 6.007, "c": 8.57}, "sites": [["Ni", "4a", 0, 0.75, 0.125], ["Rh", "8d", 0, 0, 0.5], ["O", "16h", 0, 0.0185, 0.2613]], "relaxed_in": "r²SCAN+U (U = 2.4 eV on Ni)", "starting_structure": "a calculated one from the Materials Project"}, "values": {"has_imaginary_modes": true, "most_imaginary_frequency_cm-1": -83, "most_imaginary_at": "q = (0, 0, 1)", "highest_frequency_cm-1": 620, "optical_frequencies_at_gamma_cm-1": [152, 173, 174, 180, 181, 181, 183, 189, 199, 280, 283, 301, 302, 305, 383, 383, 410, 449, 458, 467, 467, 475, 478, 478, 479, 501, 508, 510, 512, 512, 525, 541, 542, 547, 549, 568, 572, 598, 613], "frequencies_at_zone_boundary_cm-1": {"q = (0, 0, 1)": [-83, 103, 121, 127, 163, 169, 174, 183, 205, 218, 222, 223, 228, 233, 239, 244, 314, 314, 395, 410, 442, 453, 462, 470, 477, 489, 497, 504, 505, 515, 516, 526, 537, 538, 539, 540, 565, 574, 586, 591, 595, 595], "q = (1/2, 0, 1/2)": [-63, 37, 128, 132, 170, 186, 188, 191, 194, 202, 204, 217, 224, 230, 239, 299, 299, 357, 406, 422, 434, 452, 455, 467, 470, 471, 479, 507, 510, 524, 524, 526, 526, 537, 557, 558, 560, 563, 564, 583, 608, 619], "q = (1/2, 1/2, 0)": [55, 96, 116, 119, 165, 166, 169, 182, 192, 220, 222, 222, 227, 231, 244, 245, 313, 316, 409, 414, 425, 453, 459, 467, 480, 495, 495, 501, 510, 514, 517, 529, 537, 541, 541, 545, 557, 573, 583, 590, 594, 595]}, "dispersion_cm-1": {"(ζ, 0, 0)": {"ζ = 0": [0, 0, 0, 166, 173, 174, 180, 181, 181, 183, 189, 199, 281, 283, 301, 303, 305, 383, 389, 410, 449, 458, 467, 467, 475, 478, 478, 479, 501, 508, 510, 512, 525, 541, 541, 542, 547, 549, 572, 598, 604, 613], "ζ = 1/2*": [-32, 90, 128, 140, 158, 167, 168, 179, 189, 195, 197, 228, 228, 268, 274, 275, 279, 341, 409, 429, 439, 442, 455, 464, 482, 491, 499, 501, 511, 518, 519, 529, 531, 540, 541, 550, 555, 558, 577, 585, 598, 618], "ζ = 1": [-83, 103, 121, 127, 163, 169, 174, 183, 205, 218, 222, 223, 228, 233, 239, 244, 314, 314, 395, 410, 442, 453, 462, 470, 477, 489, 497, 504, 505, 515, 516, 526, 537, 538, 539, 540, 565, 574, 586, 591, 595, 595]}, "(ζ, ζ, 0)": {"ζ = 0": [0, 0, 0, 158, 173, 177, 180, 181, 182, 183, 189, 200, 281, 283, 302, 302, 306, 383, 386, 410, 449, 458, 467, 467, 475, 478, 478, 479, 501, 508, 511, 512, 523, 539, 541, 542, 549, 555, 572, 594, 605, 613], "ζ = 1/4*": [51, 58, 98, 131, 154, 172, 183, 185, 189, 193, 197, 207, 261, 271, 275, 276, 301, 352, 398, 417, 442, 447, 455, 461, 479, 486, 494, 501, 502, 514, 521, 524, 531, 541, 542, 547, 551, 566, 571, 585, 601, 616], "ζ = 1/2": [55, 96, 116, 119, 165, 166, 169, 182, 192, 220, 222, 222, 227, 231, 244, 245, 313, 316, 409, 414, 425, 453, 459, 467, 480, 495, 495, 501, 510, 514, 517, 529, 537, 541, 541, 545, 557, 573, 583, 590, 594, 595]}, "(0, 0, ζ)": {"ζ = 0": [0, 0, 0, 152, 173, 177, 180, 181, 182, 183, 189, 201, 280, 283, 302, 302, 306, 383, 383, 412, 449, 458, 467, 467, 475, 478, 478, 479, 501, 508, 512, 512, 512, 541, 542, 547, 549, 553, 568, 594, 604, 613], "ζ = 1/2*": [25, 61, 106, 111, 158, 177, 183, 185, 192, 192, 197, 202, 259, 274, 275, 277, 301, 353, 381, 430, 441, 453, 458, 466, 478, 481, 491, 494, 504, 513, 513, 523, 528, 534, 542, 544, 558, 564, 569, 589, 601, 612], "ζ = 1": [-83, 103, 121, 127, 163, 169, 174, 183, 205, 218, 222, 223, 228, 233, 239, 244, 314, 314, 395, 410, 442, 453, 462, 470, 477, 489, 497, 504, 505, 515, 516, 526, 537, 538, 539, 540, 565, 574, 586, 591, 595, 595]}}, "density_of_states": {"bin_width_cm-1": 40, "percent_of_modes": [1, 2, 3, 4, 12, 7, 6, 4, 2, 1, 6, 10, 13, 16, 9, 3], "percent_imaginary": 0.8}, "mean_frequency_cm-1": null, "zero_point_energy_meV_per_atom": null, "vibrational_entropy_J_per_K_mol_atoms": null, "isochoric_heat_capacity_J_per_K_mol_atoms": null}, "ground_state": {"method": "r²SCAN+U", "program": "our DFT code", "energy_above_hull_meV_per_atom": 50, "magnetic_order": "antiferromagnetic"}, "notes_on_the_results": {"notes": ["There are imaginary modes at 2 of the 6 wavevectors that were calculated. The lowest calculated mode is 83i cm⁻¹ at the zone-boundary point q = (0, 0, 1). It has 49% of its kinetic energy on Rh, 34% on O and 17% on Ni. O moves furthest. So the crystal would distort at 0 K, unless zero-point motion prevents it. Heat can make such a structure stable, which harmonic phonons can't show.", "The optical frequencies at Γ are without the shift of the longitudinal modes, which takes none above the highest.", "The sums over the modes don't count as values, since they need every mode to be real. With every imaginary mode, which is 0.8% of all, taken as a real one of the same size, the sums over the zone give a mean frequency of 377 cm⁻¹, a zero-point energy of 70.1 meV per atom, and at 298 K an entropy of 17.5 and a heat capacity of 18.6 J/(K·mol of atoms).", "The forces are those of its calculated antiferromagnetic order at 0 K.", "The remaining notes are on the crystal's structure and ground state.", "The crystal's structure is within 0.1 Å of space group Fd-3m.", "In its magnetic order, a distortion strains the crystal by up to 2.3% and shifts atoms by up to 0.04 Å, which is averaged out in the structure that is given."]}, "run_times": {"this_property": ["Our DFT code, r²SCAN+U single point, 119 runs (spin-polarised): from 95 s (28 atoms, 96 k-points) to 6.5 min (56 atoms, 48 k-points) on 16 vCPUs (AMD EPYC), summing to 7.3 h.", "Our DFT code, PBEsol+U single point (28 atoms, 32 k-points, spin-polarised): 30 s on 4 vCPUs (AMD EPYC).", "Our DFT code, PBEsol+U single point, 2 runs (28 atoms, spin-polarised): 34 s (120 k-points) and 44 s (192 k-points) on 16 vCPUs (AMD EPYC).", "Our DFT code, PBEsol+U relaxation (28 atoms, 64 k-points, spin-polarised, 11 steps): 56 s on 16 vCPUs (AMD EPYC).", "Our DFT code, PBEsol+U single point with band energies, 3 runs (28 atoms, 120 k-points, spin-polarised): from 29 s (bands at 30 k-points) to 59 s (bands at 150 k-points) on 16 vCPUs (AMD EPYC), summing to 2.0 min.", "Our DFT code, PBEsol+U DFPT permittivity and Born charges with their ground state (28 atoms, 120 k-points, 320-point k-mesh for the field's response in a reduced basis, spin-polarised): 18 min on 32 vCPUs (AMD EPYC).", "phonopy, phonon spectrum and thermal properties from given force constants (14 atoms): 7 s on 4 vCPUs (AMD EPYC).", "phonopy, phonon density of states from given force constants (14 atoms): 4 s on 4 vCPUs (AMD EPYC).", "phonopy, phonon dispersion from given force constants (14 atoms): 2 s on 4 vCPUs (AMD EPYC).", "Together these used 128 vCPU-hours."]}}